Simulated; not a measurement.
{"material": "amorphous La₂Si₂O₇ on InP", "family": "amorphous insulators on silicon, germanium and other cubic channels", "design": {"channel": "InP", "host": "La", "guest": "Si", "share": 0.5, "nitrogen": 0}, "what": "one periodic stack of amorphous La₂Si₂O₇ and InP(001), with two interfaces", "formula": "In48La26O103P40Si26", "method": "A stack is periodic, with two abrupt interfaces on InP(001), and has no native oxide, interlayer, hydrogen or fixed charge. Both of the channel's faces end in In. The insulator has just enough extra anions to take the electrons of the faces' cut bonds. The insulator was melted and quenched between the faces by the learned potential PET-MAD, with every mass set to 25 u, under restraints that keep the channel whole, its back bonds free of anions, the anions apart and the film unpolarised. Then r²SCAN relaxed it for up to about eight steps at one k-point, with the channel's inner planes held, and lined up the two sides by the potentials at their atoms. The insulator's edges are medians over 6 cells of the glass alone, which PET-MAD quenched and r²SCAN relaxed. They are from PBE0 with 1/ε∞ of exact exchange, in one snapshot of PET-MAD's zero-point and 300 K vibrations. The channel's edges are HSE06's at r²SCAN's lattice, with the valence edge raised as spin–orbit coupling raises r²SCAN's. The code is our DFT code, but for the channel's lattice and spin–orbit shift and the glass's ε∞, which are VASP's.", "check_against_measurements": {"summary": "This method failed its check, against internal photoemission from one group on 12 channels and photoemission from seven groups on silicon. Between channels, a change in the insulator's conduction edge over the channel's valence edge was 0.68 eV off (root mean square), where 0.5 was allowed and predicting no change gives 0.70. A change of insulator was 0.69 eV off for electrons, against 0.64, and 0.87 for holes, against 0.92. Without silica, both were about twice as far off as predicting no change. Against internal photoemission, the conduction edges of insulators other than silica lay 0.5 eV too low on silicon, on average, and 0.5 eV too high on germanium. Barriers for holes were 0.7 eV too high on average, and Al₂O₃'s and HfO₂'s on silicon 0.9 to 2.3 eV too high. Nine of the alloy channels weren't compared, SiGe among them. The channel's gap, which the barrier for electrons subtracts, is unchecked, as are the density, the permittivity and the bonds.", "properties": {}}, "caveats": ["The potential feels no long-range field, and it sets where the ions near the interface end up, and so the interface's dipole. Melting eight pairs again in r²SCAN moved their mean barriers by up to 0.7 eV, and the standard errors leave that out.", "A stack has a gap if r²SCAN gives it over 0.3 eV at its one k-point. The others are averaged in, and the mean is unsound if they are the majority.", "By our own rule, a cell is partly crystallised if its cations' strongest Bragg peak is over half a perfect crystal's. Glassy ones have 0.15 to 0.4 of it, and some lie between.", "The hybrid's gaps of these glasses can miss those of real films by about 2 eV either way. Silica's is 9.9 eV against a measured 8.9 (Afanas'ev and Stesmans, 2000)."], "this_stack": {"electron_barrier_ev": 3.577, "hole_barrier_ev": 1.846, "r2scan_gap_at_one_k_point_ev": 1.678}, "mean_of_all_stacks": {"electron_barrier_ev": 3.296, "hole_barrier_ev": 2.125, "percent_with_a_gap": 100.0}, "partly_crystallised": false, "strongest_bragg_peak_of_the_cations": 0.194, "mean_atom_of_the_channel_faces": {"bonds_to_insulator_anions": 2.188, "bonds_to_insulator_cations": 0.062, "bonds_along_the_face": 0.0, "share_with_under_four_bonds": 0.0}, "largest_force_left_ev_angstrom": 0.37, "quench_ps": 13.8, "structure_from_learned_potential": {"lattice_angstrom": [[11.81, 0.0, 0.0], [0.0, 11.81, 0.0], [0.0, 0.0, 34.207]], "sites_fractional": [["In", 0.0071, 0.0024, 0.4141], ["In", 0.2249, 0.2116, 0.4372], ["In", 0.9806, 0.4636, 0.4277], ["In", 0.2529, 0.761, 0.4308], ["In", 0.4973, 0.0062, 0.4261], ["In", 0.7548, 0.225, 0.4479], ["In", 0.5305, 0.5158, 0.4312], ["In", 0.7524, 0.756, 0.4339], ["P", 0.1302, 0.3598, 0.3915], ["P", 0.3662, 0.1296, 0.3882], ["P", 0.1361, 0.8698, 0.3816], ["P", 0.3795, 0.6254, 0.392], ["P", 0.6353, 0.3644, 0.394], ["P", 0.8681, 0.1386, 0.3873], ["P", 0.6252, 0.8729, 0.3887], ["P", 0.8749, 0.6212, 0.3913], ["In", 0.9997, 0.251, 0.3439], ["In", 0.2546, 0.0038, 0.3423], ["In", 0.9955, 0.744, 0.345], ["In", 0.2528, 0.4996, 0.3472], ["In", 0.5034, 0.2573, 0.347], ["In", 0.7507, 0.0017, 0.3456], ["In", 0.4989, 0.7488, 0.3454], ["In", 0.7469, 0.4962, 0.3471], ["P", 0.125, 0.125, 0.3021], ["P", 0.375, 0.375, 0.3021], ["P", 0.125, 0.625, 0.3021], ["P", 0.375, 0.875, 0.3021], ["P", 0.625, 0.125, 0.3021], ["P", 0.875, 0.375, 0.3021], ["P", 0.625, 0.625, 0.3021], ["P", 0.875, 0.875, 0.3021], ["In", 0.0, 0.0, 0.2589], ["In", 0.25, 0.25, 0.2589], ["In", 0.0, 0.5, 0.2589], ["In", 0.25, 0.75, 0.2589], ["In", 0.5, 0.0, 0.2589], ["In", 0.75, 0.25, 0.2589], ["In", 0.5, 0.5, 0.2589], ["In", 0.75, 0.75, 0.2589], ["P", 0.125, 0.375, 0.2158], ["P", 0.375, 0.125, 0.2158], ["P", 0.125, 0.875, 0.2158], ["P", 0.375, 0.625, 0.2158], ["P", 0.625, 0.375, 0.2158], ["P", 0.875, 0.125, 0.2158], ["P", 0.625, 0.875, 0.2158], ["P", 0.875, 0.625, 0.2158], ["In", 0.0, 0.25, 0.1726], ["In", 0.25, 0.0, 0.1726], ["In", 0.0, 0.75, 0.1726], ["In", 0.25, 0.5, 0.1726], ["In", 0.5, 0.25, 0.1726], ["In", 0.75, 0.0, 0.1726], ["In", 0.5, 0.75, 0.1726], ["In", 0.75, 0.5, 0.1726], ["P", 0.125, 0.125, 0.1295], ["P", 0.375, 0.375, 0.1295], ["P", 0.125, 0.625, 0.1295], ["P", 0.375, 0.875, 0.1295], ["P", 0.625, 0.125, 0.1295], ["P", 0.875, 0.375, 0.1295], ["P", 0.625, 0.625, 0.1295], ["P", 0.875, 0.875, 0.1295], ["In", 0.0039, 0.9975, 0.0859], ["In", 0.2459, 0.2512, 0.0858], ["In", 0.0023, 0.5034, 0.0843], ["In", 0.2501, 0.7451, 0.0851], ["In", 0.4976, 0.0052, 0.0869], ["In", 0.7553, 0.2437, 0.086], ["In", 0.5064, 0.496, 0.0857], ["In", 0.7471, 0.7509, 0.0843], ["P", 0.1369, 0.3832, 0.0396], ["P", 0.3633, 0.1178, 0.0415], ["P", 0.1156, 0.8628, 0.0408], ["P", 0.3833, 0.6225, 0.042], ["P", 0.6275, 0.362, 0.0415], ["P", 0.8887, 0.1279, 0.0415], ["P", 0.6267, 0.8913, 0.0431], ["P", 0.8712, 0.6216, 0.0387], ["In", 0.9977, 0.27, 0.9981], ["In", 0.2543, 0.9721, 0.9994], ["In", 0.9735, 0.7632, 0.993], ["In", 0.2974, 0.4743, 0.9961], ["In", 0.4872, 0.2456, 0.0003], ["In", 0.7747, 0.9907, 0.9994], ["In", 0.486, 0.7762, 0.0028], ["In", 0.7718, 0.4656, 0.9984], ["Si", 0.0074, 0.7081, 0.6379], ["O", 0.622, 0.7303, 0.9703], ["O", 0.0081, 0.0868, 0.901], ["O", 0.5129, 0.5483, 0.7507], ["O", 0.4016, 0.3763, 0.7978], ["O", 0.4176, 0.373, 0.9663], ["Si", 0.5892, 0.5601, 0.7898], ["O", 0.6958, 0.9061, 0.6778], ["O", 0.7758, 0.7866, 0.7328], ["La", 0.9161, 0.9219, 0.7051], ["O", 0.4318, 0.4653, 0.4794], ["O", 0.3516, 0.8471, 0.9713], ["O", 0.1509, 0.6388, 0.535], ["O", 0.3312, 0.2408, 0.7403], ["O", 0.223, 0.1772, 0.8912], ["O", 0.7634, 0.0076, 0.5673], ["La", 0.5725, 0.7613, 0.8563], ["Si", 0.3618, 0.4813, 0.5808], ["O", 0.246, 0.8346, 0.7338], ["O", 0.2086, 0.7754, 0.8324], ["Si", 0.3541, 0.9057, 0.5018], ["Si", 0.6482, 0.6481, 0.9345], ["O", 0.8292, 0.0965, 0.8512], ["Si", 0.1257, 0.1259, 0.921], ["O", 0.6506, 0.6787, 0.7976], ["O", 0.535, 0.6186, 0.9086], ["O", 0.2917, 0.046, 0.7085], ["O", 0.1443, 0.2135, 0.6959], ["Si", 0.6859, 0.1617, 0.7392], ["Si", 0.3166, 0.8597, 0.8385], ["Si", 0.2303, 0.1548, 0.7289], ["O", 0.8827, 0.8933, 0.4396], ["O", 0.4406, 0.2068, 0.6055], ["La", 0.6322, 0.0758, 0.5205], ["Si", 0.2372, 0.9216, 0.6981], ["O", 0.6415, 0.6345, 0.4626], ["La", 0.1767, 0.3923, 0.8977], ["La", 0.9537, 0.1033, 0.7928], ["O", 0.5228, 0.1349, 0.9538], ["O", 0.9491, 0.9247, 0.7725], ["O", 0.3075, 0.2639, 0.4867], ["O", 0.1452, 0.5981, 0.8714], ["O", 0.5923, 0.7089, 0.6885], ["O", 0.6055, 0.114, 0.456], ["O", 0.4587, 0.1408, 0.8519], ["O", 0.4551, 0.4322, 0.6119], ["La", 0.5451, 0.4149, 0.9051], ["O", 0.508, 0.9866, 0.6445], ["O", 0.7777, 0.0838, 0.7607], ["O", 0.9368, 0.6838, 0.5143], ["Si", 0.7716, 0.4386, 0.8274], ["O", 0.5581, 0.8656, 0.7392], ["O", 0.7283, 0.5156, 0.6342], ["O", 0.7595, 0.8659, 0.5009], ["Si", 0.6339, 0.1143, 0.926], ["O", 0.9005, 0.9661, 0.6226], ["O", 0.1168, 0.9528, 0.6782], ["O", 0.4276, 0.5941, 0.5662], ["Si", 0.3935, 0.3571, 0.5043], ["O", 0.6098, 0.0959, 0.7049], ["Si", 0.8564, 0.9489, 0.4824], ["O", 0.1674, 0.2428, 0.6045], ["O", 0.1597, 0.1233, 0.768], ["O", 0.874, 0.3555, 0.9672], ["O", 0.0419, 0.7059, 0.9416], ["La", 0.3013, 0.1495, 0.5649], ["La", 0.0767, 0.4182, 0.6125], ["O", 0.931, 0.7809, 0.8614], ["O", 0.881, 0.1821, 0.6067], ["La", 0.644, 0.0786, 0.8294], ["O", 0.7522, 0.0866, 0.9483], ["Si", 0.1063, 0.0119, 0.5059], ["Si", 0.8133, 0.0631, 0.6072], ["O", 0.3661, 0.4347, 0.8711], ["O", 0.737, 0.7082, 0.9043], ["O", 0.8564, 0.5481, 0.8231], ["Si", 0.0637, 0.6405, 0.499], ["La", 0.8504, 0.927, 0.8944], ["La", 0.923, 0.6089, 0.8919], ["O", 0.8793, 0.683, 0.6163], ["O", 0.3876, 0.788, 0.5229], ["O", 0.6274, 0.3105, 0.5859], ["O", 0.2887, 0.5741, 0.8117], ["O", 0.2144, 0.922, 0.5067], ["La", 0.5573, 0.6256, 0.633], ["La", 0.2488, 0.73, 0.5798], ["Si", 0.6232, 0.0191, 0.6667], ["La", 0.8875, 0.8277, 0.5652], ["O", 0.7182, 0.2688, 0.5155], ["O", 0.4545, 0.7876, 0.6111], ["La", 0.0199, 0.4236, 0.8], ["Si", 0.8016, 0.5771, 0.6008], ["O", 0.1611, 0.3375, 0.8306], ["Si", 0.0093, 0.25, 0.7039], ["La", 0.4984, 0.3394, 0.7379], ["O", 0.3188, 0.967, 0.5986], ["La", 0.8517, 0.7641, 0.7987], ["O", 0.9413, 0.1358, 0.6897], ["O", 0.9886, 0.2864, 0.7484], ["O", 0.3734, 0.8873, 0.4538], ["O", 0.2514, 0.5216, 0.6027], ["O", 0.073, 0.6192, 0.7974], ["Si", 0.4045, 0.9063, 0.6293], ["Si", 0.519, 0.3081, 0.6183], ["La", 0.7763, 0.3057, 0.6545], ["O", 0.4287, 0.0139, 0.5151], ["Si", 0.382, 0.4805, 0.8269], ["O", 0.1113, 0.0792, 0.4624], ["Si", 0.1734, 0.6427, 0.8272], ["O", 0.1166, 0.0862, 0.5441], ["O", 0.8476, 0.3248, 0.8212], ["O", 0.7268, 0.2769, 0.7178], ["O", 0.5021, 0.5545, 0.8284], ["La", 0.8344, 0.4972, 0.5103], ["O", 0.6913, 0.5214, 0.9481], ["O", 0.8178, 0.0789, 0.4825], ["O", 0.1163, 0.7053, 0.4614], ["O", 0.3707, 0.8323, 0.8824], ["O", 0.705, 0.0922, 0.6368], ["O", 0.0286, 0.5102, 0.4846], ["O", 0.6571, 0.2288, 0.9005], ["O", 0.0732, 0.5907, 0.6391], ["O", 0.5899, 0.1959, 0.7716], ["Si", 0.6562, 0.8115, 0.7126], ["La", 0.0692, 0.0934, 0.6318], ["Si", 0.623, 0.3406, 0.5387], ["O", 0.6034, 0.0061, 0.898], ["O", 0.5697, 0.3203, 0.6613], ["O", 0.3323, 0.3925, 0.5459], ["O", 0.0957, 0.2378, 0.9484], ["O", 0.2381, 0.5389, 0.945], ["O", 0.5035, 0.2844, 0.5215], ["La", 0.864, 0.2626, 0.8954], ["O", 0.7125, 0.654, 0.5731], ["O", 0.6727, 0.45, 0.7929], ["O", 0.8525, 0.3744, 0.457], ["La", 0.2958, 0.1971, 0.8173], ["O", 0.9783, 0.7628, 0.6785], ["O", 0.982, 0.9413, 0.5065], ["La", 0.2285, 0.7161, 0.9234], ["O", 0.4206, 0.8225, 0.8098], ["O", 0.881, 0.4856, 0.5778], ["La", 0.3847, 0.0382, 0.9011], ["O", 0.196, 0.0255, 0.9444], ["O", 0.7152, 0.8826, 0.8373], ["O", 0.9856, 0.415, 0.8841], ["O", 0.6339, 0.4734, 0.53], ["La", 0.4121, 0.7495, 0.7476], ["O", 0.7177, 0.4361, 0.8706], ["O", 0.0607, 0.7896, 0.6025], ["O", 0.3281, 0.8628, 0.6665], ["O", 0.9796, 0.3439, 0.6696], ["O", 0.874, 0.8843, 0.9667], ["La", 0.5562, 0.6687, 0.5244], ["O", 0.2827, 0.9901, 0.8392]]}, "structure_after_r2scan": {"lattice_angstrom": [[11.81, 0.0, 0.0], [0.0, 11.81, 0.0], [0.0, 0.0, 34.207]], "sites_fractional": [["In", 0.01, 0.0027, 0.4139], ["In", 0.2247, 0.2057, 0.4366], ["In", 0.9822, 0.4602, 0.4277], ["In", 0.2492, 0.7618, 0.4298], ["In", 0.5026, 0.003, 0.4251], ["In", 0.7574, 0.2208, 0.4454], ["In", 0.5338, 0.5141, 0.4321], ["In", 0.7729, 0.7495, 0.4445], ["P", 0.1333, 0.3578, 0.3915], ["P", 0.3697, 0.1275, 0.3879], ["P", 0.1363, 0.8711, 0.3801], ["P", 0.3828, 0.6272, 0.393], ["P", 0.6374, 0.3639, 0.3938], ["P", 0.8702, 0.1362, 0.3861], ["P", 0.6364, 0.8631, 0.3931], ["P", 0.8751, 0.6199, 0.3925], ["In", 0.0014, 0.2523, 0.3437], ["In", 0.2563, 0.0052, 0.3418], ["In", 0.9936, 0.7425, 0.3456], ["In", 0.2552, 0.5013, 0.3478], ["In", 0.5041, 0.2585, 0.3471], ["In", 0.7485, 0.9966, 0.3467], ["In", 0.5039, 0.7522, 0.347], ["In", 0.7476, 0.4977, 0.3475], ["P", 0.125, 0.125, 0.3021], ["P", 0.375, 0.375, 0.3021], ["P", 0.125, 0.625, 0.3021], ["P", 0.375, 0.875, 0.3021], ["P", 0.625, 0.125, 0.3021], ["P", 0.875, 0.375, 0.3021], ["P", 0.625, 0.625, 0.3021], ["P", 0.875, 0.875, 0.3021], ["In", 0.0, 0.0, 0.2589], ["In", 0.25, 0.25, 0.2589], ["In", 0.0, 0.5, 0.2589], ["In", 0.25, 0.75, 0.2589], ["In", 0.5, 0.0, 0.2589], ["In", 0.75, 0.25, 0.2589], ["In", 0.5, 0.5, 0.2589], ["In", 0.75, 0.75, 0.2589], ["P", 0.125, 0.375, 0.2158], ["P", 0.375, 0.125, 0.2158], ["P", 0.125, 0.875, 0.2158], ["P", 0.375, 0.625, 0.2158], ["P", 0.625, 0.375, 0.2158], ["P", 0.875, 0.125, 0.2158], ["P", 0.625, 0.875, 0.2158], ["P", 0.875, 0.625, 0.2158], ["In", 0.0, 0.25, 0.1726], ["In", 0.25, 0.0, 0.1726], ["In", 0.0, 0.75, 0.1726], ["In", 0.25, 0.5, 0.1726], ["In", 0.5, 0.25, 0.1726], ["In", 0.75, 0.0, 0.1726], ["In", 0.5, 0.75, 0.1726], ["In", 0.75, 0.5, 0.1726], ["P", 0.125, 0.125, 0.1295], ["P", 0.375, 0.375, 0.1295], ["P", 0.125, 0.625, 0.1295], ["P", 0.375, 0.875, 0.1295], ["P", 0.625, 0.125, 0.1295], ["P", 0.875, 0.375, 0.1295], ["P", 0.625, 0.625, 0.1295], ["P", 0.875, 0.875, 0.1295], ["In", 0.0029, 0.9984, 0.0861], ["In", 0.243, 0.2537, 0.086], ["In", 0.0001, 0.5058, 0.084], ["In", 0.2486, 0.7462, 0.0849], ["In", 0.495, 0.0077, 0.087], ["In", 0.7535, 0.2456, 0.0859], ["In", 0.5045, 0.4977, 0.0857], ["In", 0.7458, 0.7508, 0.0838], ["P", 0.1353, 0.3872, 0.0406], ["P", 0.359, 0.1198, 0.0428], ["P", 0.114, 0.8643, 0.0414], ["P", 0.3816, 0.6244, 0.0428], ["P", 0.6239, 0.364, 0.0422], ["P", 0.8875, 0.1293, 0.0425], ["P", 0.6248, 0.8932, 0.044], ["P", 0.8678, 0.6217, 0.0384], ["In", 0.9945, 0.2739, 0.9997], ["In", 0.2513, 0.976, 0.9997], ["In", 0.9706, 0.7669, 0.9939], ["In", 0.295, 0.4772, 0.9964], ["In", 0.4821, 0.2486, 0.0017], ["In", 0.7724, 0.9927, 0.001], ["In", 0.4844, 0.7782, 0.0037], ["In", 0.7639, 0.4677, 0.9977], ["Si", 0.0019, 0.6987, 0.6406], ["O", 0.6239, 0.7157, 0.9766], ["O", 0.9951, 0.0993, 0.9081], ["O", 0.4988, 0.5672, 0.7529], ["O", 0.3878, 0.3934, 0.7983], ["O", 0.4153, 0.3759, 0.9674], ["Si", 0.5787, 0.5752, 0.7911], ["O", 0.6926, 0.8994, 0.6758], ["O", 0.7706, 0.7853, 0.7326], ["La", 0.9112, 0.9191, 0.704], ["O", 0.4254, 0.4498, 0.4747], ["O", 0.3465, 0.8468, 0.9735], ["O", 0.1123, 0.6821, 0.5298], ["O", 0.3118, 0.2626, 0.74], ["O", 0.2082, 0.188, 0.8913], ["O", 0.7536, 0.0012, 0.567], ["La", 0.5644, 0.7737, 0.8591], ["Si", 0.3395, 0.4895, 0.5748], ["O", 0.2252, 0.8533, 0.7362], ["O", 0.201, 0.7927, 0.8341], ["Si", 0.354, 0.911, 0.4996], ["Si", 0.644, 0.6497, 0.9363], ["O", 0.8158, 0.1164, 0.8531], ["Si", 0.1179, 0.1379, 0.9238], ["O", 0.6424, 0.6914, 0.8007], ["O", 0.5264, 0.6273, 0.9122], ["O", 0.2767, 0.0623, 0.7105], ["O", 0.1275, 0.2249, 0.6952], ["Si", 0.6533, 0.1621, 0.7392], ["Si", 0.3116, 0.8743, 0.8395], ["Si", 0.2141, 0.1726, 0.7293], ["O", 0.8874, 0.9, 0.4408], ["O", 0.4244, 0.2075, 0.6117], ["La", 0.63, 0.0808, 0.5197], ["Si", 0.2245, 0.9376, 0.6995], ["O", 0.6496, 0.6227, 0.4662], ["La", 0.1623, 0.4033, 0.8984], ["La", 0.931, 0.1258, 0.7887], ["O", 0.5116, 0.1271, 0.9588], ["O", 0.9288, 0.9435, 0.7713], ["O", 0.3037, 0.2497, 0.4871], ["O", 0.1378, 0.6129, 0.8727], ["O", 0.6115, 0.6904, 0.6834], ["O", 0.6078, 0.1164, 0.4545], ["O", 0.448, 0.1741, 0.8563], ["O", 0.4192, 0.4349, 0.6092], ["La", 0.5312, 0.4205, 0.9038], ["O", 0.5033, 0.9753, 0.6419], ["O", 0.7452, 0.0979, 0.7657], ["O", 0.903, 0.6883, 0.4988], ["Si", 0.7618, 0.4479, 0.8262], ["O", 0.5463, 0.848, 0.7318], ["O", 0.7247, 0.5075, 0.6308], ["O", 0.7563, 0.8704, 0.4991], ["Si", 0.6217, 0.119, 0.9299], ["O", 0.8936, 0.9653, 0.6218], ["O", 0.1071, 0.9657, 0.677], ["O", 0.4153, 0.5959, 0.5609], ["Si", 0.3851, 0.3498, 0.5026], ["O", 0.5957, 0.0842, 0.7043], ["Si", 0.8569, 0.9546, 0.4832], ["O", 0.1608, 0.2462, 0.6036], ["O", 0.1424, 0.1445, 0.7686], ["O", 0.8649, 0.3504, 0.9702], ["O", 0.0407, 0.7138, 0.9427], ["La", 0.2966, 0.1478, 0.567], ["La", 0.0631, 0.4205, 0.6082], ["O", 0.9209, 0.8004, 0.8623], ["O", 0.865, 0.1809, 0.6063], ["La", 0.6303, 0.0949, 0.8307], ["O", 0.7406, 0.0837, 0.9504], ["Si", 0.104, 0.0128, 0.5068], ["Si", 0.8021, 0.0594, 0.6067], ["O", 0.3507, 0.4506, 0.8715], ["O", 0.7278, 0.718, 0.9065], ["O", 0.8443, 0.5597, 0.8249], ["Si", 0.0393, 0.6513, 0.4918], ["La", 0.8429, 0.9456, 0.8954], ["La", 0.9187, 0.6261, 0.8918], ["O", 0.8715, 0.6824, 0.6192], ["O", 0.39, 0.7935, 0.5203], ["O", 0.6057, 0.3181, 0.5894], ["O", 0.2796, 0.5931, 0.8124], ["O", 0.2145, 0.9246, 0.5075], ["La", 0.5464, 0.6085, 0.6329], ["La", 0.2399, 0.7458, 0.5733], ["Si", 0.6149, 0.0096, 0.6659], ["La", 0.8874, 0.8236, 0.5672], ["O", 0.7089, 0.275, 0.5198], ["O", 0.4317, 0.7716, 0.6161], ["La", 0.0105, 0.4421, 0.7975], ["Si", 0.7966, 0.5797, 0.5997], ["O", 0.1457, 0.3541, 0.8307], ["Si", 0.9918, 0.2577, 0.7027], ["La", 0.4838, 0.3574, 0.7381], ["O", 0.3124, 0.955, 0.5977], ["La", 0.8366, 0.7827, 0.7997], ["O", 0.9251, 0.1377, 0.6954], ["O", 0.971, 0.3096, 0.7452], ["O", 0.367, 0.8933, 0.4517], ["O", 0.2249, 0.5379, 0.592], ["O", 0.0611, 0.6376, 0.7999], ["Si", 0.3933, 0.898, 0.631], ["Si", 0.4927, 0.3193, 0.6202], ["La", 0.7543, 0.3049, 0.6541], ["O", 0.4295, 0.0176, 0.5134], ["Si", 0.3706, 0.4971, 0.8276], ["O", 0.1083, 0.0774, 0.4631], ["Si", 0.1642, 0.6602, 0.8288], ["O", 0.1132, 0.0857, 0.5454], ["O", 0.8428, 0.3386, 0.8182], ["O", 0.6933, 0.2769, 0.7172], ["O", 0.4936, 0.5656, 0.8305], ["La", 0.8182, 0.4903, 0.5067], ["O", 0.6936, 0.5217, 0.9457], ["O", 0.8196, 0.0847, 0.4838], ["O", 0.1007, 0.7016, 0.4527], ["O", 0.3639, 0.8478, 0.8836], ["O", 0.6948, 0.0876, 0.6368], ["O", 0.0203, 0.5133, 0.4846], ["O", 0.6437, 0.2426, 0.9102], ["O", 0.0543, 0.5746, 0.6436], ["O", 0.5521, 0.1963, 0.7697], ["Si", 0.6542, 0.7991, 0.7089], ["La", 0.0528, 0.108, 0.6326], ["Si", 0.6097, 0.3437, 0.5419], ["O", 0.5893, 0.0199, 0.8984], ["O", 0.5427, 0.3534, 0.6622], ["O", 0.3151, 0.3959, 0.541], ["O", 0.0995, 0.2501, 0.952], ["O", 0.2342, 0.5445, 0.9465], ["O", 0.4926, 0.2836, 0.5244], ["La", 0.8476, 0.2784, 0.8972], ["O", 0.7093, 0.6614, 0.5734], ["O", 0.6618, 0.4637, 0.792], ["O", 0.855, 0.3657, 0.4563], ["La", 0.2852, 0.2155, 0.8171], ["O", 0.9836, 0.7588, 0.6811], ["O", 0.9799, 0.9421, 0.5085], ["La", 0.2284, 0.7234, 0.9254], ["O", 0.4144, 0.8344, 0.8108], ["O", 0.8775, 0.4975, 0.5735], ["La", 0.3742, 0.057, 0.9013], ["O", 0.1935, 0.0379, 0.9461], ["O", 0.7031, 0.8991, 0.8392], ["O", 0.9711, 0.4305, 0.8892], ["O", 0.621, 0.4759, 0.5327], ["La", 0.3889, 0.7614, 0.7487], ["O", 0.703, 0.43, 0.8683], ["O", 0.0562, 0.7773, 0.6048], ["O", 0.32, 0.8761, 0.6707], ["O", 0.9592, 0.3345, 0.6642], ["O", 0.8708, 0.8876, 0.9684], ["La", 0.5559, 0.673, 0.5252], ["O", 0.2842, 0.0066, 0.8388]]}, "definitions": "The barrier for holes is the channel's valence edge less the insulator's, and that for electrons is the insulator's conduction edge less the channel's. By our own rule, the glass's valence edge passes over one filled level for every 20 anions, which in oxides usually puts it 0.2 to 0.7 eV under the highest, and with nitrogen can put it further. Its conduction edge passes over up to as many empty levels that are spread over fewer than ten atoms.", "run_times": ["r²SCAN and HSE06 on the channel's crystal in our DFT code (8 atoms): 28 s on 16 vCPUs (AMD EPYC).", "melt, quench and vibrations of the glass with PET-MAD, 6 runs (99 atoms): 2,179 to 2,580 s each on 4 vCPUs (AMD EPYC).", "r²SCAN relaxation of the glass in our DFT code, 6 runs (99 atoms): 121 to 336 s each on 16 vCPUs (AMD EPYC, Intel Xeon).", "levels of the glass in our DFT code, once with HSE06 and twice with dielectric-dependent PBE0, 6 runs (99 atoms): 197 to 767 s each on 16 vCPUs (AMD EPYC, Intel Xeon).", "melt and quench of the insulator on the channel with PET-MAD, 10 runs (243 atoms): 645 to 1,238 s each on 16 vCPUs (AMD EPYC, Intel Xeon).", "r²SCAN relaxation of the stack in our DFT code, 10 runs (243 atoms): 267 to 390 s each on 16 vCPUs (AMD EPYC, Intel Xeon)."]}